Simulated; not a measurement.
{"series": "A radical breaks one of a surface atom's bonds (the etchant: H; the surface: Si₀.₅Ge₀.₅(100)-(2×1), with one X on each dimer atom; the site: atom 54, (*Ge)(*Si)GeX₂; the bond: to *Si (a back bond); the atom's end groups: X₂; the atom's bonds to the solid: 2; the atom that the radical attacks: the reacting one; the earlier steps: 1 × X₂)", "what_changes": "the halogen X", "about": "These values are gathered from the members' own records, and the series may have further members that aren't given here. A pair of members is compared in the methods that have both. The methods disagree on it if two put it in opposite orders, each by more than any stated margin, and it's otherwise too close to tell if one is within that margin. Signs are counted likewise. A percentage is null where the mean size is within the margin. Agreement between methods doesn't show that they're right.", "quantities": [{"quantity": "the reaction energy, in eV", "methods_and_checks": [{"for": ["F"], "about": "Plane-wave PAW DFT on slabs in VASP 6.6.1, with no zero-point terms. A learned potential proposed the structures, r²SCAN+rVV10 converged them, and any other method is a single point on those. For five abstractions of H from silanes and germane by H or Br atoms in the gas, whose measured activation energies are 0.03 to 0.22 eV, r²SCAN+rVV10 and HSE06-D3(BJ) gave no barrier, and CCSD(T) on r²SCAN+rVV10's paths was 67% too low, so all missed our mark. The highest step of one atom's removal didn't predict the measured activation energies of eight whole etches of Si and SiO₂, and missed our mark. Three of those, all by halogens or their atoms, had a stage for which no path to a stable product was found, and the other five were off by 0.8 eV on average (about 80%). These checks, and any counts of repeated searches, are from calculations in our DFT code, another code. The quickest 26 of 28 steps that were searched afresh in both codes had the same sort of outcome, though in one a search found only a part of the path. Their r²SCAN+rVV10 barriers and other energies differed by a mean 0.018 eV (under 2%), and by at most 0.05 eV but for two reaction energies (0.13 and 0.28 eV), whose searches probably found different products. The other 2 weren't compared. RPBE has no dispersion term, so can put a state that dispersion binds, as it does a large adsorbed molecule, far too high. The methods' agreement is therefore also counted without it."}, {"for": ["Cl"], "about": "Plane-wave PAW DFT on slabs in VASP 6.6.1, with no zero-point terms. A learned potential proposed the structures, r²SCAN+rVV10 converged them, and any other method is a single point on those. For five abstractions of H from silanes and germane by H or Br atoms in the gas, whose measured activation energies are 0.03 to 0.22 eV, r²SCAN+rVV10 and HSE06-D3(BJ) gave no barrier, and CCSD(T) on r²SCAN+rVV10's paths was 67% too low, so all missed our mark. The highest step of one atom's removal didn't predict the measured activation energies of eight whole etches of Si and SiO₂, and missed our mark. Three of those, all by halogens or their atoms, had a stage for which no path to a stable product was found, and the other five were off by 0.8 eV on average (about 80%). These checks, and any counts of repeated searches, are from calculations in our DFT code, another code. The quickest 26 of 28 steps that were searched afresh in both codes had the same sort of outcome, though in one a search found only a part of the path. Their r²SCAN+rVV10 barriers and other energies differed by a mean 0.018 eV (under 2%), and by at most 0.05 eV but for two reaction energies (0.13 and 0.28 eV), whose searches probably found different products. The other 2 weren't compared. RPBE has no dispersion term, so can put a state that dispersion binds, as it does a large adsorbed molecule, far too high. The methods' agreement is therefore also counted without it. A value “on a cluster” is a hybrid's on the slab, corrected to the named method on a cluster that is cut from it, and so isn't independent of that hybrid's."}], "members": [{"member": "F", "note": "Its own record lists a doubt. It's to the lowest product found. The first search's own product lies 0.24 eV lower in r²SCAN+rVV10, but is clearly another equation's.", "r²SCAN+rVV10": -1.29, "HSE06-D3(BJ)": -1.19, "rev-vdW-DF2": -1.41, "RPBE": -1.22}, {"member": "Cl", "note": "Its own record lists a doubt. Its layer is crowded, and the value includes that strain or its relief. It's to the lowest product found. The path's own is -1.45 eV in r²SCAN+rVV10.", "r²SCAN+rVV10": -2.05, "HSE06-D3(BJ)": -1.96, "rev-vdW-DF2": -2.0, "RPBE": -1.86}], "agreement": {"margin": 0.03, "all methods but RPBE": {"on_each_member's_sign": {"agree": 2, "disagree": 0}, "on_each_pair's_order": {"agree": 1, "disagree": 0}}, "all methods": {"on_each_member's_sign": {"agree": 2, "disagree": 0}, "on_each_pair's_order": {"agree": 1, "disagree": 0}}, "HSE06-D3(BJ) against r²SCAN+rVV10": {"on_each_member's_sign": {"agree": 2, "disagree": 0}, "on_each_pair's_order": {"agree": 1, "disagree": 0}, "mean_difference": 0.095, "mean_absolute_difference_as_percent_of_the_mean_size": 5.7, "mean_absolute_difference_in_changes_between_members_as_percent_of_their_mean_size": 1.3}, "rev-vdW-DF2 against r²SCAN+rVV10": {"on_each_member's_sign": {"agree": 2, "disagree": 0}, "on_each_pair's_order": {"agree": 1, "disagree": 0}, "mean_difference": -0.035, "mean_absolute_difference_as_percent_of_the_mean_size": 5.1, "mean_absolute_difference_in_changes_between_members_as_percent_of_their_mean_size": 22.4}, "RPBE against r²SCAN+rVV10": {"on_each_member's_sign": {"agree": 2, "disagree": 0}, "on_each_pair's_order": {"agree": 1, "disagree": 0}, "mean_difference": 0.13, "mean_absolute_difference_as_percent_of_the_mean_size": 7.8, "mean_absolute_difference_in_changes_between_members_as_percent_of_their_mean_size": 15.8}}}]}